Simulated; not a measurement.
{"formula": "Y4Rh2Pt", "space_group": "R-3m", "property": "Bader charges", "method": {"name": "r²SCAN, with Bader's analysis of the density", "program": "our DFT code", "known_error": "In our tests on over 100 crystals, our DFT code's and VASP's mean charges of an element differed by 0.01 e in the median, and by about 0.3 e at most, in perchlorates, where our DFT code's match a calculation with all the electrons."}, "notes": ["Sites are numbered by element in the order of the structure's list, and are given only where an element's atoms differ by 0.05 e or more.", "A Bader charge is not an oxidation state: in a salt it's usually smaller, and in an alloy it also counts how the atoms share the space.", "Our own script averages the atoms' charges, and gives any maximum of the density on a bond between two like atoms of a non-metal or metalloid to those atoms.", "Electrons between the atoms, as in an electride, count as an atom's unless the density has a maximum there.", "The values leave out spin–orbit coupling."], "values": {"mean_charges_e": {"Y": 1.57, "Rh": -2.17, "Pt": -1.93}, "charges_of_unlike_sites_e": {"Y1": 1.52, "Y2": 1.62}, "mean_basin_volumes_Å3": {"Y": 16.5, "Rh": 33.0, "Pt": 27.7}}, "structure": {"cell": {"a": 4.819, "c": 23.831}, "sites": [["Y", "6c", 0, 0, 0.1259], ["Y", "6c", 0, 0, 0.3769], ["Rh", "6c", 0, 0, 0.2507], ["Pt", "3a", 0, 0, 0]], "relaxed_in": "r²SCAN", "starting_structure": "a calculated one from the Alexandria database"}, "ground_state": {"method": "r²SCAN", "program": "our DFT code", "energy_above_hull_meV_per_atom": 39, "magnetic_order": "none"}, "run_times": {"this_property": ["Our DFT code, r²SCAN single point with Bader charges (7 atoms, 500 k-points): 16 s on 4 vCPUs (AMD EPYC)."]}}